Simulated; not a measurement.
{"formula": "Ti6IrSn2", "space_group": "P-62m", "property": "magnetic ordering temperature, exchange couplings and magnons", "method": {"name": "r²SCAN linear response, with a classical Monte Carlo", "program": "The DFT code and UppASD 6.0.2"}, "notes": ["The spins are turned slightly, with all the electrons free to relax, and the energy is mapped on E = −Σ J e·e over pairs of unit vectors, so a positive J favours parallel spins.", "The response is on a k-mesh of 300 points, with 192 empty bands and a smearing of 0.1 eV.", "The model leaves out anisotropy, which can hold a collinear order against a small gain.", "The Curie–Weiss temperature is much rougher than an ordering temperature, and can have the wrong sign where couplings compete.", "A coupling's neighbours are the number of such pairs that an atom of its first site has, on average.", "An element's sites are numbered as they come in the structure.", "The values leave out spin–orbit coupling."], "caution": "Some of these results are doubtful; see the notes after them.", "values": {"neel_temperature_K": null, "mean_field_temperature_K": null, "curie_weiss_temperature_K": -469, "model_keeps_the_order": false, "magnon_bandwidth_meV": null, "mean_spins_with_what_they_induce_μB": {"Ti1": 0.88}, "chief_couplings": [{"pair": "Ti1–Ti1", "distance_Å": 3.25, "neighbours": 0.667, "spins": "opposed", "J_meV": -49.0}, {"pair": "Ti1–Ti1", "distance_Å": 3.25, "neighbours": 1.33, "spins": "opposed", "J_meV": -28.3}, {"pair": "Ti1–Ti1", "distance_Å": 4.09, "neighbours": 2.67, "spins": "opposed", "J_meV": -17.5}, {"pair": "Ti1–Ti1", "distance_Å": 4.09, "neighbours": 1.33, "spins": "parallel", "J_meV": -11.3}, {"pair": "Ti1–Ti1", "distance_Å": 5.11, "neighbours": 1.33, "spins": "opposed", "J_meV": -3.9}, {"pair": "Ti1–Ti1", "distance_Å": 5.11, "neighbours": 0.667, "spins": "parallel", "J_meV": -2.2}, {"pair": "Ti1–Ti1", "distance_Å": 5.22, "neighbours": 5.33, "spins": "parallel", "J_meV": 2.6}, {"pair": "Ti1–Ti1", "distance_Å": 5.22, "neighbours": 2.67, "spins": "opposed", "J_meV": 0.8}, {"pair": "Ti1–Ti1", "distance_Å": 6.05, "neighbours": 2.67, "spins": "parallel", "J_meV": 2.7}, {"pair": "Ti1–Ti1", "distance_Å": 6.05, "neighbours": 1.33, "spins": "opposed", "J_meV": 1.7}, {"pair": "Ti1–Ti1", "distance_Å": 6.51, "neighbours": 0.667, "spins": "parallel", "J_meV": -3.1}, {"pair": "Ti1–Ti1", "distance_Å": 6.51, "neighbours": 1.33, "spins": "parallel", "J_meV": -0.6}]}, "structure": {"cell": {"a": 7.613, "c": 3.254}, "sites": [["Ti", "3f", 0.3872, 0, 0], ["Ti", "3g", 0.7459, 0, 0.5], ["Ir", "1a", 0, 0, 0], ["Sn", "2d", "1/3", "2/3", 0.5]], "relaxed_in": "r²SCAN", "starting_structure": "a calculated one from the Alexandria database"}, "ground_state": {"method": "r²SCAN", "program": "dft", "energy_above_hull_meV_per_atom": 37, "magnetic_order": "antiferromagnetic"}, "notes_on_the_results": {"notes": ["With all its spins parallel, the crystal lies 34 meV per spin above this order in r²SCAN, which is far less than in the model. So its spins don't follow the model, and none of these values can be relied on.", "In this calculation it is a metal.", "All of one atom's couplings add up to: Ti1 +121 meV. In such a sum each counts as positive where it favours this order. The model fades them out between 7 and 14 Å, and each sum is of the faded ones, though the chief couplings are given whole. Pairs that the crystal's symmetry relates have different couplings in this order, which no Heisenberg model on a rigid lattice would give. The couplings are therefore averaged, and then add up to: Ti1 +97.7 meV. In the model, parallel spins lie 111 meV per spin above this order, with the structure held.", "Cooled in UppASD, the model ends in a spiral or canted state, 8.2 meV per spin below this order. That gain is 14.3% of the cooled state's energy. In that state the Ti1–Ti1 pairs at 4.09 Å that are parallel in this order have a mean cosine of −0.50, and the Ti1–Ti1 pairs at 4.09 Å that are opposed in this order have a mean cosine of −0.50. That is for the averaged couplings. With those that were calculated, a small turn lowers this order's energy.", "In a classical Monte Carlo (UppASD) the cooled state orders at 229 K, against 441 K in mean field. Since that state isn't the collinear order that was calculated, neither of its temperatures is given as a value. Couplings from small turns may not hold so far from the calculated order, so they suggest only that turning some spins would lower it. Moments this small change their size as they turn, which the model leaves out, so the temperatures may be wrong by a factor of two or more.", "The remaining notes are on the crystal's structure and ground state.", "Only some starts reach its moments, and DFT often gives such a metal moments that the real one lacks, so this one's may not be real.", "In its magnetic order, a distortion shifts atoms by up to 0.01 Å, which is averaged out in the structure that is given."]}, "run_times": {"this_property": ["r²SCAN single point (18 atoms, 48 k-points, spin-polarised, light settings): 30 s on 4 vCPUs (AMD EPYC).", "r²SCAN single point with exchange couplings (18 atoms, 300 k-points, spin-polarised): 2.2 h on 16 vCPUs (Intel Xeon).", "UppASD, classical Heisenberg Monte Carlo temperature scan with the model's ground state (6 spins and 672 couplings per cell, supercells of some thousands of spins): 40 s on 16 vCPUs (AMD EPYC).", "Together these used 35 vCPU-hours."]}}